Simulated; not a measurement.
{"formula": "AgGaSe2", "space_group": "I-42d", "property": "Seebeck coefficient against doping and temperature", "of": {"carriers": "electrons"}, "method": {"name": "Boltzmann equation at a constant relaxation time, on HSE06's bands with spin–orbit coupling, as our own script fitted them to its levels and r²SCAN's", "program": "The DFT code and BoltzTraP2 26.3.1", "known_error": "In our tests on 16 doped crystals with gaps under 1 eV in r²SCAN, it missed 66 measured coefficients by 20 μV/K in the median, and nine in ten by under 70."}, "notes": ["BoltzTraP2 interpolated the bands from 177 k-points that symmetry leaves distinct, and misses further points near the edges by about 3 meV.", "Each mass is that of one parabolic band with as many electrons and the same conductivity or Seebeck coefficient.", "The values without an axis are for grains of all orientations side by side.", "While one sign of carrier conducts, the coefficient depends on how the relaxation time changes with energy, and not on its length. The second set of values has scattering in proportion to the density of states, which in doped crystals missed measurements by more, nearly always falling short, and sometimes had the wrong sign.", "The highest power factor is sought among the dopings of 10¹⁷ to 10²¹ per cm³ that give the coefficient the carriers' own sign, and leave the Fermi level within 0.5 eV of the gap.", "Doping only moves the Fermi level in the static crystal's bands, which is crude at 10²¹ per cm³. Phonon drag and polarons are left out, and whether the crystal can be so doped or so heated isn't calculated.", "The remaining notes are on the crystal's structure and ground state.", "r²SCAN puts Cu's and Ag's filled d levels too high, so such a compound's gap is typically 0.6 to 1.1 eV too narrow, and can close."], "caution": "Some of these results are doubtful; see the notes after them.", "values": {"net_doping_per_cm3": [1e+18, 1e+19, 1e+20, 1e+21], "seebeck_coefficient_microvolt_per_K": {"300 K": [-228, -78, -22, null], "600 K": [-317, -141, -44, null], "900 K": [-374, -189, -65, null]}, "seebeck_coefficient_with_scattering_by_density_of_states_microvolt_per_K": {"300 K": [-179, -44, -4, null], "600 K": [-261, -91, -8, null], "900 K": [-312, -130, -16, null]}, "seebeck_coefficient_by_axis_microvolt_per_K": {"a": {"300 K": [-228, -79, -22, null], "600 K": [-317, -142, -44, null], "900 K": [-374, -189, -65, null]}, "c": {"300 K": [-227, -78, -22, null], "600 K": [-316, -140, -43, null], "900 K": [-372, -188, -65, null]}}, "conductivity_over_relaxation_time_1e18_per_ohm_m_s": {"300 K": [0.22, 2.0, 13, null], "600 K": [0.2, 1.9, 13, null], "900 K": [0.18, 1.7, 13, null]}, "conductivity_over_relaxation_time_by_axis_1e18_per_ohm_m_s": {"a": {"300 K": [0.21, 1.9, 13, null], "600 K": [0.2, 1.8, 13, null], "900 K": [0.18, 1.7, 12, null]}, "c": {"300 K": [0.23, 2.1, 14, null], "600 K": [0.21, 1.9, 13, null], "900 K": [0.19, 1.8, 13, null]}}, "undoped_seebeck_coefficient_microvolt_per_K": {"900 K": -564}, "undoped_seebeck_coefficient_with_scattering_by_density_of_states_microvolt_per_K": {"900 K": -763}, "undoped_seebeck_coefficient_by_axis_microvolt_per_K": {"a": {"900 K": -563}, "c": {"900 K": -566}}, "undoped_conductivity_over_relaxation_time_1e18_per_ohm_m_s": {"900 K": 0.00097}, "undoped_conductivity_over_relaxation_time_by_axis_1e18_per_ohm_m_s": {"a": {"900 K": 0.00095}, "c": {"900 K": 0.001}}, "undoped_carriers_of_each_sign_per_cm3": {"900 K": 4500000000000000.0}, "fermi_level_above_the_conduction_band_bottom_eV": {"300 K": [0.01, 0.13, 0.48, null], "600 K": [-0.06, 0.1, 0.47, null], "900 K": [-0.14, 0.07, 0.46, null]}, "conductivity_mass_in_electron_masses": {"300 K": [0.13, 0.14, 0.21, null], "600 K": [0.14, 0.15, 0.22, null], "900 K": [0.15, 0.16, 0.22, null]}, "seebeck_mass_in_electron_masses": {"300 K": [0.12, 0.13, 0.16, null], "600 K": [0.13, 0.13, 0.16, null], "900 K": [0.13, 0.13, 0.16, null]}, "highest_power_factor_over_relaxation_time_1e10_W_per_m_K2_s": {"300 K": 1.4, "600 K": 3.7, "900 K": 6.7}, "doping_at_that_power_factor_per_cm3": {"300 K": 4e+18, "600 K": 1e+19, "900 K": 2e+19}, "seebeck_coefficient_at_that_power_factor_microvolt_per_K": {"300 K": -135, "600 K": -134, "900 K": -137}, "gap_of_these_bands_eV": 1.37}, "structure": {"cell": {"a": 6.016, "c": 10.995}, "sites": [["Ag", "4a", 0, 0, 0], ["Ga", "4b", 0, 0, 0.5], ["Se", "8d", 0.2823, 0.25, 0.125]], "relaxed_in": "r²SCAN", "starting_structure": "a measured one from the Crystallography Open Database"}, "ground_state": {"method": "r²SCAN", "program": "dft", "energy_above_hull_meV_per_atom": 0, "magnetic_order": "none"}, "notes_on_the_results": {"notes": ["The bands are r²SCAN's, corrected by a fit to HSE06's own levels at 36 k-points. Near the edges the fit misses a point that is left out of it by about 3 meV, on average.", "The bands have a gap of 1.37 eV, against a gap of 0.80 eV in r²SCAN with spin–orbit coupling.", "Within 0.3 eV of their bottom, the conduction bands have minima at Γ (one valley).", "The undoped values hang on the gap, and the coefficient above all on the assumption that electrons and holes have the same relaxation time. At 900 K they hold only for a perfect crystal, since a real one's defects can outnumber so few carriers. At 300 and 600 K the gap is too wide for the sums to give them.", "A null Seebeck coefficient at one doping is where the Fermi level would lie over 0.5 eV beyond the gap, which wasn't calculated."]}, "run_times": {"this_property": ["r²SCAN+SOC single point with band energies, 6 runs (8 atoms, 5×5×5 k-mesh): from 19 s (bands at 16 k-points) to 74 s (bands at 71 k-points) on 16 vCPUs, summing to 3.5 min.", "Gaussian-process model of a hybrid's correction to the bands, 3 runs: 1 to 2 s each on 4 vCPUs (AMD EPYC), summing to 5 s.", "HSE06+SOC single point with band energies, 2 runs (8 atoms, 16 k-points, light settings): 3.7 min (bands at 13 k-points) and 9.9 min (bands at 18 k-points) on 16 vCPUs (AMD EPYC).", "BoltzTraP2, band interpolation and Boltzmann transport (8 atoms, 10 bands, 177 irreducible k-points): 11 s on 4 vCPUs (AMD EPYC).", "BoltzTraP2, band interpolation and search for valleys (8 atoms, 10 bands, 177 irreducible k-points): 10 s on 4 vCPUs (AMD EPYC).", "Together these used 4.6 vCPU-hours."]}}